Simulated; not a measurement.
{"material": "amorphous SiO₂/largely crystalline HfO₂ with an oxide layer of Sm, at 3.6×10¹⁴ cations/cm²", "family": "thinner and thicker dipole layers between amorphous silica and largely crystalline hafnia", "design": {"dopant": "Sm", "codopant": null, "share": 50, "cations": 4}, "added_cations_1e14_per_cm2": {"Sm": 3.63}, "method": "Learned potentials made this structure. NEP89 quenched the two films, and PET-MAD relaxed them, and then, with every mass set to 25 u, melted the middle of the stack at 5000 K, held it at 3200 K for 4.5 ps, cooled it to 1400 K in 9 ps and then to 100 K, and relaxed it. r²SCAN in our DFT code at 500 eV (PAW, Γ point, dipole correction) then relaxed it for up to 12 steps, towards 0.12 eV/Å. Atoms tagged 0 stayed where the potentials put them, and those tagged 2 moved as one body. The undoped stacks' and crystalline oxides' values were calculated beforehand in our DFT code, with the same PAW files. A threshold shift is the vacuum step of a blank, which is the same stack with a layer of HfO₂, less this stack's. The learned potential is poor for open 4f shells, so it melted Y in place of Sm, and only the DFT relaxation tells the two apart. There Sm is trivalent, with its 4f electrons held in the core, so their levels are left out of the gap. The blank's layer has as many cations as this one. What HSE06 adds to the blank is taken from a blank with eight. No cell was tested for whether bonds still join the silica to the hafnia.", "check_against_measurements": "At this dose the method failed its check. With La, Al and Y, mean shifts from the blank were 0.165 V off, where predicting no shift gives 0.166, though the three came out in the measured order. From the stack with no layer, which wasn't the check's zero, they were 0.05 V off. The measured values were interpolated or scaled from other doses, and the other elements and quantities are unchecked at this one. No measured shift was compared for Sm.", "limits": "There is no silicon channel, gate metal or fixed charge, and the layer was put at the interface by hand. The potentials have no explicit long-range electrostatics. PET-MAD's energies favour large dipoles more than r²SCAN's do, so it probably exaggerates differences between layers. The slab's free faces can set its gap. The melt's height is fixed by an assumed volume for each oxide, which the added thickness mostly repeats.", "note": "This is one small glass. Its step scatters from glass to glass by 0.6 to 1.2 V, depending on the layer, so only the mean of many is a prediction. A state's shares are as our DFT code divides it among the atoms, and another division would give other shares.", "caution": "Some of these results are doubtful; see the notes after them.", "zero_of_the_shifts": "The blank only adds HfO₂ to HfO₂, which should shift nothing, yet its vacuum step lies 0.21 ± 0.05 V from that of the stack with no layer, for an unknown cause. So the zero of these shifts is unsure by about that much, and those from the blank were mostly more negative than the measured ones.", "threshold_shift_of_all_cells_V": {"mean": -0.344, "standard_error": 0.074, "cells": 128, "mean_from_the_stack_with_no_layer": -0.13}, "r2SCAN": {"vacuum_step_hafnia_less_silica_eV": -1.881, "slab_gap_eV": 3.771, "highest_filled_state_shares": {"Si": 0.0, "O": 0.94, "Hf": 0.05, "Sm": 0.01}, "lowest_empty_state_shares": {"Si": 0.0, "O": 0.39, "Hf": 0.61, "Sm": 0.0}, "threshold_shift_V": -0.058, "largest_force_left_eV_per_angstrom": 0.076, "dopants": {"Sm": {"effective_coordination_number": 5.29, "oxygen_bond_angstrom": 2.341, "share_of_its_oxygens_on_Si": 0.41, "share_of_its_oxygens_on_Hf": 0.76}}, "Si_O_Si_bridges": 44, "oxygens_on_one_Si": 8, "O_O_bonds": 0}, "structure_from_the_learned_potentials": {"cell_angstrom": [10.5, 10.5, 28.0], "elements": "Si O O Si O O O O O O O O O O Si O O O O Si O Si O Si O O O Si O O Si O Si Si O O O O O Si O O Si Si Si Si Si O O O O O O Si Si O O O Si Si Si Si O O O O O O Si Si O O O O O Hf O O Hf Hf O O O Hf Hf O Hf O Hf O O Hf O O O O O O O O O O Hf Hf O Hf O Hf Hf Hf O O Hf O O O O O O O O Hf O O O O O O Hf O O Hf O Hf Hf O Hf O Hf Hf Hf O O O O O O Sm Sm Sm Sm O O O", "tags": "0110000011001011011111110101001001100110111010111110011011000011000001101222211212122212221112222212212111211111211122111211212112221111222121221111111111", "positions_angstrom": [[5.218, 5.362, 8.137], [1.214, 5.731, 11.636], [8.651, 3.592, 9.537], [4.324, 3.213, 6.248], [1.137, 1.319, 6.064], [6.629, 0.207, 6.266], [0.399, 10.289, 8.218], [4.559, 6.758, 7.578], [2.802, 3.857, 10.538], [8.931, 3.278, 17.934], [2.836, 3.386, 5.606], [2.194, 7.564, 6.794], [0.763, 7.959, 10.035], [7.838, 1.337, 8.384], [1.64, 3.324, 9.497], [9.386, 6.082, 10.277], [4.456, 1.588, 6.377], [9.067, 9.375, 9.87], [5.851, 7.264, 11.934], [9.417, 10.343, 11.142], [5.561, 5.574, 9.704], [4.142, 10.035, 9.561], [6.007, 9.649, 13.227], [6.378, 3.007, 12.118], [0.028, 6.51, 5.646], [8.806, 9.683, 12.484], [10.154, 7.907, 7.799], [0.17, 6.798, 11.021], [5.563, 3.87, 5.372], [4.366, 4.037, 7.671], [1.738, 0.934, 11.09], [4.326, 9.26, 6.426], [7.028, 4.199, 6.074], [9.592, 4.859, 9.236], [10.123, 7.432, 12.379], [3.38, 8.829, 8.79], [7.637, 2.713, 6.282], [2.982, 0.515, 10.1], [5.799, 4.536, 12.104], [1.472, 2.885, 6.343], [3.727, 6.063, 11.509], [8.521, 7.784, 14.368], [5.022, 8.656, 12.286], [0.607, 7.782, 6.476], [2.604, 4.938, 11.788], [0.201, 0.11, 6.597], [9.53, 8.529, 13.364], [3.723, 8.552, 13.237], [0.538, 10.331, 11.231], [5.345, 1.94, 12.886], [4.898, 9.444, 10.867], [1.792, 2.91, 7.934], [9.182, 0.542, 6.285], [5.302, 5.862, 11.282], [7.955, 2.157, 9.783], [9.522, 5.233, 7.695], [6.563, 2.488, 10.58], [0.963, 2.092, 10.256], [10.381, 8.952, 9.031], [7.81, 1.194, 6.782], [5.103, 0.162, 6.818], [3.623, 8.076, 7.365], [0.645, 4.556, 9.429], [8.785, 1.281, 10.855], [5.194, 0.178, 8.426], [0.514, 9.245, 5.762], [6.644, 5.122, 7.369], [0.252, 3.848, 5.87], [9.777, 5.136, 6.108], [5.588, 0.64, 13.87], [4.158, 0.438, 14.613], [8.309, 4.967, 5.386], [9.097, 1.001, 16.548], [5.467, 8.603, 20.803], [5.469, 5.884, 20.619], [1.971, 7.138, 22.2], [1.97, 5.884, 20.619], [3.702, 1.662, 18.009], [8.858, 5.266, 18.449], [5.465, 1.883, 22.192], [7.478, 10.014, 18.855], [3.716, 0.59, 22.557], [3.669, 9.865, 19.039], [7.216, 9.72, 21.089], [0.218, 4.475, 21.106], [1.965, 3.358, 20.81], [2.053, 6.018, 18.508], [7.214, 3.03, 22.626], [8.964, 1.883, 22.195], [8.967, 3.361, 20.814], [3.744, 7.061, 18.36], [4.837, 3.346, 17.592], [0.275, 9.003, 14.345], [7.216, 8.284, 22.622], [1.961, 0.634, 20.605], [8.971, 5.889, 20.625], [8.964, 0.636, 20.606], [1.969, 8.605, 20.802], [0.314, 7.28, 18.254], [0.215, 3.029, 22.628], [5.466, 0.632, 20.605], [4.121, 3.424, 15.758], [3.717, 4.473, 21.099], [2.103, 0.509, 18.338], [9.708, 3.515, 15.251], [5.614, 6.32, 18.551], [3.719, 8.286, 22.621], [0.32, 3.52, 16.857], [8.527, 2.13, 14.613], [3.674, 8.893, 15.282], [1.322, 1.958, 15.838], [3.754, 4.519, 18.957], [5.468, 7.136, 22.201], [2.843, 4.405, 13.318], [2.419, 7.341, 15.544], [5.271, 9.64, 16.724], [7.214, 0.588, 22.562], [3.721, 5.841, 22.574], [5.159, 7.533, 15.26], [6.311, 1.989, 17.885], [0.529, 1.905, 18.331], [3.718, 9.721, 21.085], [7.57, 7.16, 18.31], [9.5, 5.576, 16.662], [7.218, 5.841, 22.579], [0.311, 4.682, 18.986], [8.968, 8.607, 20.811], [10.49, 10.003, 18.957], [9.056, 1.389, 18.506], [5.468, 3.357, 20.807], [0.225, 5.842, 22.582], [1.964, 1.883, 22.193], [6.974, 4.699, 19.031], [5.434, 0.258, 18.337], [9.164, 8.513, 18.447], [9.326, 8.935, 16.57], [0.219, 9.723, 21.087], [0.213, 0.588, 22.562], [8.97, 7.14, 22.207], [0.203, 0.143, 15.618], [7.217, 4.475, 21.104], [1.959, 9.944, 16.592], [3.715, 3.03, 22.622], [0.222, 8.286, 22.621], [9.945, 1.007, 14.018], [5.418, 5.264, 16.929], [1.805, 5.008, 16.75], [6.973, 8.828, 15.431], [2.869, 2.318, 14.267], [0.189, 7.168, 15.84], [3.827, 5.622, 15.285], [7.7, 2.97, 13.018], [2.246, 1.364, 12.516], [6.87, 0.786, 14.853]]}, "structure_after_r2SCAN": {"cell_angstrom": [10.5, 10.5, 28.0], "elements": "Si O O Si O O O O O O O O O O Si O O O O Si O Si O Si O O O Si O O Si O Si Si O O O O O Si O O Si Si Si Si Si O O O O O O Si Si O O O Si Si Si Si O O O O O O Si Si O O O O O Hf O O Hf Hf O O O Hf Hf O Hf O Hf O O Hf O O O O O O O O O O Hf Hf O Hf O Hf Hf Hf O O Hf O O O O O O O O Hf O O O O O O Hf O O Hf O Hf Hf O Hf O Hf Hf Hf O O O O O O Sm Sm Sm Sm O O O", "tags": "0110000011001011011111110101001001100110111010111110011011000011000001101222211212122212221112222212212111211111211122111211212112221111222121221111111111", "positions_angstrom": [[5.218, 5.362, 8.137], [1.25, 5.775, 11.581], [8.755, 3.583, 9.511], [4.324, 3.213, 6.248], [1.137, 1.319, 6.064], [6.629, 0.207, 6.266], [0.399, 10.289, 8.218], [4.559, 6.758, 7.578], [2.899, 3.968, 10.42], [8.839, 3.608, 17.603], [2.836, 3.386, 5.606], [2.194, 7.564, 6.794], [0.79, 7.987, 10.016], [7.838, 1.337, 8.384], [1.685, 3.387, 9.471], [9.402, 6.094, 10.259], [4.456, 1.588, 6.377], [9.057, 9.379, 9.849], [5.9, 7.382, 11.893], [9.411, 10.401, 11.073], [5.588, 5.621, 9.689], [4.116, 10.067, 9.528], [6.074, 9.824, 13.111], [6.435, 3.169, 12.042], [0.028, 6.51, 5.646], [8.801, 9.769, 12.426], [10.154, 7.907, 7.799], [0.188, 6.82, 10.975], [5.563, 3.87, 5.372], [4.366, 4.037, 7.671], [1.762, 0.974, 11.06], [4.326, 9.26, 6.426], [7.028, 4.199, 6.074], [9.643, 4.876, 9.223], [10.134, 7.456, 12.324], [3.38, 8.829, 8.79], [7.637, 2.713, 6.282], [2.948, 0.569, 10.001], [5.819, 4.689, 12.114], [1.472, 2.885, 6.343], [3.764, 6.185, 11.481], [8.58, 7.858, 14.278], [5.08, 8.784, 12.262], [0.607, 7.782, 6.476], [2.657, 5.017, 11.671], [0.201, 0.11, 6.597], [9.54, 8.6, 13.244], [3.816, 8.604, 13.245], [0.529, 10.398, 11.138], [5.409, 2.101, 12.784], [4.876, 9.532, 10.844], [1.792, 2.91, 7.934], [9.182, 0.542, 6.285], [5.344, 5.989, 11.242], [7.959, 2.21, 9.744], [9.522, 5.233, 7.695], [6.579, 2.662, 10.495], [1.012, 2.223, 10.334], [10.381, 8.952, 9.031], [7.81, 1.194, 6.782], [5.103, 0.162, 6.818], [3.623, 8.076, 7.365], [0.714, 4.64, 9.377], [8.745, 1.322, 10.832], [5.194, 0.178, 8.426], [0.514, 9.245, 5.762], [6.644, 5.122, 7.369], [0.252, 3.848, 5.87], [9.777, 5.136, 6.108], [5.69, 0.811, 13.756], [4.279, 0.586, 14.525], [8.309, 4.967, 5.386], [9.15, 1.253, 16.313], [5.456, 8.993, 20.485], [5.457, 6.274, 20.3], [1.959, 7.528, 21.882], [1.958, 6.275, 20.3], [3.807, 2.065, 17.784], [8.831, 5.58, 18.114], [5.454, 2.273, 21.874], [7.462, 10.364, 18.572], [3.704, 0.98, 22.238], [3.602, 10.287, 18.741], [7.205, 10.111, 20.771], [0.206, 4.866, 20.788], [1.953, 3.748, 20.492], [2.146, 6.3, 18.166], [7.202, 3.42, 22.308], [8.953, 2.273, 21.876], [8.956, 3.751, 20.495], [3.761, 7.452, 18.119], [5.017, 3.702, 17.394], [0.328, 9.13, 14.132], [7.205, 8.675, 22.304], [1.949, 1.024, 20.287], [8.96, 6.279, 20.307], [8.952, 1.026, 20.288], [1.958, 8.995, 20.484], [0.276, 7.465, 17.952], [0.203, 3.42, 22.31], [5.454, 1.022, 20.286], [4.37, 3.634, 15.542], [3.706, 4.863, 20.781], [2.059, 0.985, 17.994], [10.001, 3.671, 14.996], [5.627, 6.745, 18.217], [3.707, 8.676, 22.303], [0.329, 3.722, 16.775], [8.728, 2.328, 14.431], [3.766, 9.095, 15.294], [1.448, 2.025, 16.08], [3.742, 4.882, 18.64], [5.456, 7.527, 21.883], [2.875, 4.458, 13.174], [2.586, 7.449, 15.492], [5.262, 9.884, 16.631], [7.202, 0.978, 22.243], [3.709, 6.232, 22.255], [5.326, 7.791, 15.229], [6.492, 2.297, 17.731], [0.349, 2.219, 18.3], [3.707, 10.111, 20.767], [7.569, 7.557, 17.914], [9.36, 5.769, 16.318], [7.207, 6.232, 22.261], [0.275, 4.983, 18.681], [8.957, 8.998, 20.493], [10.574, 10.238, 18.658], [8.813, 1.731, 18.214], [5.456, 3.747, 20.489], [0.214, 6.232, 22.264], [1.952, 2.273, 21.875], [6.921, 5.07, 18.712], [5.389, 0.625, 18.124], [9.28, 8.777, 18.206], [9.442, 9.21, 16.327], [0.208, 10.113, 20.769], [0.201, 0.978, 22.244], [8.959, 7.53, 21.889], [0.24, 0.19, 15.468], [7.205, 4.865, 20.786], [2.046, 10.107, 16.354], [3.704, 3.421, 22.304], [0.211, 8.676, 22.303], [10.146, 1.176, 13.873], [5.455, 5.592, 16.671], [1.757, 5.19, 16.506], [7.136, 9.086, 15.446], [2.872, 2.43, 14.254], [0.284, 7.189, 15.514], [4.088, 5.862, 14.825], [7.795, 3.159, 12.881], [2.336, 1.292, 12.49], [6.998, 1.004, 14.695]]}, "notes_on_the_results": {"known_limit": "Where our DFT code holds a lanthanide's 4f shell in the core, it uses pslibrary's PAW files with an added f projector. That projector was set by agreement with VASP, so a repeat in VASP isn't wholly independent. "}, "run_times": ["melt and quench of 2 cells with the learned potential PET-MAD, 64 runs (154 atoms): 2,962 to 6,970 s each on 4 vCPUs (AMD EPYC).", "r²SCAN relaxation in our DFT code, 128 runs (154 atoms): 125 to 928 s each on 16 vCPUs (AMD EPYC, Intel Xeon).", "HSE06 single point in our DFT code, 4 runs (154 atoms): 391 to 704 s each on 16 vCPUs (AMD EPYC, Intel Xeon)."]}